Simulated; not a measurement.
{"fragment": "Ni(Me-amd)", "formula": "NiC4H9N2", "covered_by": "CH3*, 6 in the cell, or 5.2 a nm²", "abbreviations": {"Me-amd": "N,N'-dimethylacetamidinate, C4H9N2"}, "face": "NiSi₂(111)", "about": "Part of a network of reactions for the thermal atomic layer deposition of NiSi2 on itself. The slab was cut from the crystal at rev-vdW-DF2's lattice (a = 5.437 Å), and is 10.9 Å thick, with its lowest 50% of atoms held and Si outermost. In rev-vdW-DF2 it had the lowest surface energy of 18 endings of 9 low-index faces that aren't polar, each in its smallest cell, at chemical potentials midway between those of the film's equilibria with its two neighbouring solids. In rev-vdW-DF2's tests of this slab with Cl, CO and an adatom, a finer k-mesh than the energies' moved an energy of adsorption by up to 0.02 eV (2.5%), a wider cell (where the site was the same) by 0.009 eV (1.1%), and more held layers by 0.01 eV (1.2%), where the percentages are of those energies' mean size.", "method": "Plane-wave PAW DFT in our DFT code. rev-vdW-DF2 made the structures and vibrations, from starts that learned potentials proposed, and r²SCAN+rVV10, optB88-vdW and RPBE are single points on those structures. optB88-vdW is close kin to rev-vdW-DF2, so their agreement shows little. RPBE has no dispersion, so it binds large fragments too weakly, to the slab and to each other. A star marks what is adsorbed. Energies are electronic, with no zero-point energy unless they say so. PET-MAD ran with D3 dispersion. The slab is Ni36Si72, with its lowest 54 atoms held, in a cell of 1.15 nm² by 30 Å, with a dipole correction. Its k-mesh is 2×2 shifted for structures and 3×3 shifted for energies, which are extrapolated from a Gaussian smearing of 0.2 eV. Each energy had a search for lower electronic states. rev-vdW-DF2's also tested for a magnet, and the other methods have spin only where it found one. In a bond or a structure the slab's atoms are marked (s) and the layer's (l), and z is from the slab's highest atom under the layer alone. Atoms count as bonded within 1.22 times the sum of their covalent radii plus 0.1 Å, and hollows of different stacking aren't told apart. Wavenumbers are with the slab held still, so by the reduced mass the stretch of a bond to one of its atoms is too low, by up to about half where that atom is much the lighter. The layer is held still too, so the stretch of a heavy atom's bond to one of its light atoms can be several times too low. The layer's copies are spectators, and whatever the equation names is added to them. Every structure has that same count, which stay whole on the slab but are arranged anew, and its energy is taken against the layer alone, as its own search arranged it, which needn't be the lowest way. What is added can squeeze the spectators into the rest of a small cell, which can cost more than on a wide face at this coverage. Only a metal atom that is added, bare or in a complex, may bond to spectators, and not if one of its ligands is their like. Any other bond to one counts as another species, and so as another step. Whether such a layer would form, or last at a process's temperature, isn't tested here.", "the_layer_alone_in_rev-vdW-DF2": {"copies_by_their_bonds": {"C to 1 Si": 6}}, "known_errors": ["Against 9 binding energies of H, O and small molecules on Ru, Rh and Ir, derived from measurements, the mean absolute error was 0.33 eV (29% of the mean size) in rev-vdW-DF2, 0.49 (43%) in r²SCAN+rVV10, 0.33 (29%) in optB88-vdW and 0.29 (25%) in RPBE. In rev-vdW-DF2, all of them were too strong. RPBE's error is mostly that of NH₃ and two alkanes, which it binds too weakly or not at all. In rev-vdW-DF2, 7 differences between them of over 0.2 eV (0.61 on average) were 25% off, and 100% had the right sign. So rev-vdW-DF2 missed our pass mark (0.2 eV and 25%, with differences under 50% off and 85% right in sign). Trends between faces are barely tested. No measured case had a halogen, a precursor or a large ligand, or was on Mo or a compound.", "In all 26 whole reactions that were checked against tabulated enthalpies (of metal halides, carbonyls and RuO₄), all four methods put the way from the gaseous precursor to the film too far uphill, by a mean 1.6 to 1.9 eV a molecule (47% to 57% of the mean size). Their spread doesn't show this error, and how it's shared among the steps is unknown.", "That check is of clean faces. Among spectators only two values were checked, water's binding among O on Ru and CO's barrier to burning among O on Rh (with 0.44 of a layer, against the measured 0.5), and the mean absolute error was 0.18 eV (20% of the mean size) in rev-vdW-DF2, 0.33 (37%) in r²SCAN+rVV10, 0.18 (21%) in optB88-vdW and 0.27 (30%) in RPBE. These are too few for a pass.", "A lower arrangement may exist. A fragment that is no step's reactant has seldom had such a start.", "Of 161 random states and tops on covered faces, a search twice as long from another seed found one lower by over 0.1 eV for 29 (18%), by 1.12 eV at most, and only a higher one for 25. It found one for 1 of the 2 that had none.", "In 14 random cases with no spin in the narrower cells, VASP's r²SCAN+rVV10 gave the saddles' heights over their two ends within 0.008 eV of this program's on average (1.0% of their mean size), and 0.04 eV at worst."], "search": "The learned potential PET-MAD relaxed 65 starts, and then 32 changes to the lowest. Some were set aside, as a spectator rose out of contact with the slab (1 start); a spectator broke up (1 start). Another learned potential relaxed the lowest again. DFT relaxed 2 of the proposed structures.", "reaction": "Ni(solid) + 4 CH4(g) + 2 NH3(g) → Ni(Me-amd)* + 6.5 H2(g)", "its_energy_eV": {"covered": {"rev-vdW-DF2": 2.8, "r²SCAN+rVV10": 3.24, "optB88-vdW": 2.65, "RPBE": 5.03, "range": "2.38 eV, 69% of their mean size (0.59 eV without RPBE)", "signs": "agree"}, "clean": {"rev-vdW-DF2": 2.36, "r²SCAN+rVV10": 2.81, "optB88-vdW": 2.25, "RPBE": 4.01}}, "rise_from_the_clean_face_eV": {"rev-vdW-DF2": 0.44, "r²SCAN+rVV10": 0.43, "optB88-vdW": 0.4, "RPBE": 1.02, "range": "0.62 eV, 108% of their mean size (0.04 eV without RPBE)", "signs": "agree"}, "in_rev-vdW-DF2": {"bonded": "Ni to 3 Ni and 4 Si; N to 1 Si", "bonded_on_the_clean_face": "Ni to 3 Ni and 4 Si; N to 1 Si", "bonds_to_the_slab_Å": {"Ni1–Si(s)": [2.23, 2.3, 2.3, 2.33], "Ni1–Ni(s)": [2.59, 2.61, 2.61], "N6–Si(s)": [1.85]}, "own_bonds_Å": {"C2–N6": 1.46, "N6–C7": 1.37, "C7–C8": 1.51, "Ni1–N12": 1.92, "C7–N12": 1.31, "N12–C13": 1.46}, "bader_charge_e": -0.78, "bader_charges_e": {"Ni1": -0.1, "C2": 0.34, "N6": -1.39, "C7": 1.02, "C8": 0.02, "N12": -1.12, "C13": 0.34}, "work_function_eV": {"the_layer_alone": 4.17, "with_it": 3.31}, "to_the_nearest_spectators_Å": ["H5–C(l) 2.63", "H5–C(l) 2.63", "H15–C(l) 2.76"], "structure_Å": "Ni1 0.00 0.00 0.54; C2 -3.29 1.90 2.80; H3 -3.87 1.20 3.42; H4 -2.99 2.76 3.42; H5 -3.95 2.28 2.00; N6 -2.16 1.26 2.16; C7 -1.20 0.72 2.98; C8 -1.39 0.85 4.46; H9 -2.33 0.38 4.78; H10 -1.44 1.91 4.75; H11 -0.57 0.38 5.02; N12 -0.17 0.11 2.45; C13 0.87 -0.47 3.29; H14 0.47 -1.27 3.94; H15 1.62 -0.92 2.63; H16 1.37 0.28 3.92; Si(s) -0.04 0.03 -1.70; Ni(s) -1.95 -1.05 -0.83; Ni(s) -0.07 2.22 -0.83; Ni(s) 1.89 -1.09 -0.86; Si(s) 1.91 1.16 -0.02; Si(s) -2.00 1.16 0.31; Si(s) -0.05 -2.23 -0.02; C(l) -4.04 4.90 1.90; C(l) -6.27 1.05 1.90; C(l) 3.91 -2.26 1.88"}, "run_times": ["a search for a fragment's layers with the learned potential PET-MAD (180 atoms): 7,710 s on 16 vCPUs (AMD EPYC).", "anneals by molecular dynamics, and relaxations with a learned potential, and not DFT (132 atoms): 97 s on one shared H100.", "relaxations with a learned potential, and not DFT, 2 runs (132 to 148 atoms): 1 s each on one shared H100.", "rev-vdW-DF2 relaxation of a slab in our DFT code, 6 runs (132 to 148 atoms): 87 to 951 s each on 16 vCPUs (AMD EPYC, Intel Xeon).", "rev-vdW-DF2 single point on a slab in our DFT code, with a search for lower electronic states, 4 runs (132 to 148 atoms): 112 to 752 s each on 16 vCPUs (AMD EPYC, Intel Xeon).", "a search for a fragment's poses with the learned potential PET-MAD (124 atoms): 2,072 s on 16 vCPUs (Intel Xeon).", "a search for a fragment's poses among spectators with the learned potential PET-MAD (148 atoms): 766 s on 16 vCPUs (AMD EPYC).", "r²SCAN+rVV10 single point on a slab in our DFT code, with a search for lower electronic states, 2 runs (132 to 148 atoms): 230 to 295 s each on 16 vCPUs (AMD EPYC, Intel Xeon).", "optB88-vdW single point on a slab in our DFT code, with a search for lower electronic states, 2 runs (132 to 148 atoms): 93 to 144 s each on 16 vCPUs (AMD EPYC, Intel Xeon).", "RPBE single point on a slab in our DFT code, with a search for lower electronic states, 2 runs (132 to 148 atoms): 68 to 96 s each on 16 vCPUs (AMD EPYC, Intel Xeon).", "rev-vdW-DF2 force constants of an adsorbate by finite differences in our DFT code, 3 runs (148 atoms): 603 to 1,491 s each on 16 vCPUs (AMD EPYC, Intel Xeon)."]}